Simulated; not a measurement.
{"formula": "Cu2ZnSnS4", "space_group": "I-4", "property": "point defect", "of": {"defect": "Cu on Zn's site"}, "method": {"name": "HSE06 supercell at one k-point, with the atoms held where r²SCAN left them after a search in PBEsol, and corrected for its size", "program": "VASP 6.6.1, with our DFT code for the band gap and the permittivities, and pydefect 0.10.1 for the correction", "known_error": "This sort of defect wasn't checked systematically, but donors' levels deeper than 0.1 eV were 0.3 eV from measured ones on average, and anion vacancies' 0.5 eV."}, "notes": ["Charges from +1 to −3 were calculated, in a supercell of 48 atoms whose images lie 10.1 Å apart. There, at one mean-value k-point, away from Γ, VASP relaxed 13 defect structures with PBEsol, and then, with r²SCAN, the best at each charge that the defect held. A relaxation stops, often at its first step in the second functional, once it is predicted to gain under 4 meV more in the first or 8 meV in the second, and that gain is counted. One that runs out of steps may have up to 50 meV left. The size correction (after Kumagai and Oba) uses a static permittivity of 10.8 to 11.3 by axis, from our DFT code's perturbation theory with r²SCAN. That functional gives this crystal a direct gap of only 0.48 eV, so the permittivity is a rough one, from a coarse k-mesh that avoids the points of high symmetry.", "VASP then ran HSE06 on three of the defect's structures and on the perfect cell, with the atoms held. Those are the states that were stable in r²SCAN or might become so, and the hybrid hasn't tested any other charge. The valence-band top is the perfect cell's highest level, moved by r²SCAN's step from its k-point to the true top, and the gap of 1.3 eV is HSE06's by our DFT code. These values leave out spin–orbit coupling, which hardly changes the ground state's gap.", "Where Cu has a partly filled d or f shell, its levels are less sure, since its structures and spins are r²SCAN's, and a hybrid too can misplace such a shell.", "Only the nearest neighbours are listed, so longer bonds may be left out.", "The remaining notes are on the crystal's structure and ground state.", "r²SCAN puts Cu's and Ag's filled d levels too high, so such a compound's gap is typically 0.6 to 1.1 eV too narrow, and can close."], "caution": "Some of these results are doubtful; see the notes after them.", "values": {"host_band_gap_eV": 1.31, "stable_charges": [0, -1], "transition_levels": [{"charges": "0/-1", "above_valence_band_eV": null, "below_conduction_band_eV": null}]}, "structure": {"cell": {"a": 5.414, "c": 10.823}, "sites": [["Cu", "2a", 0, 0, 0], ["Cu", "2c", 0, 0.5, 0.25], ["Zn", "2b", 0, 0, 0.5], ["Sn", "2d", 0, 0.5, 0.75], ["S", "8g", 0.2422, 0.2642, 0.3791]], "relaxed_in": "r²SCAN", "starting_structure": "a measured one from the Crystallography Open Database"}, "ground_state": {"method": "r²SCAN", "program": "our DFT code", "energy_above_hull_meV_per_atom": 2, "magnetic_order": "none"}, "notes_on_the_results": {"notes": ["A carrier that is widely spread in r²SCAN isn't shown to be localised in the hybrid. In so small a cell its exchange with itself and the size correction then make its level too deep, so that isn't settled. In our tests such acceptors came out 0.15 to 0.35 eV deeper than measured.", "As the Fermi level rises through the gap, the defect's charge goes from 0 to −1. (0/−1) isn't settled, and came out 0.37 eV above the valence-band top and 0.94 eV below the conduction-band bottom. No positive state was found to be stable in the gap (though the crossing (+1/0) lies only 0.09 eV inside the valence band).", "Counting from the valence-band top, the study from r²SCAN's energies, in the same gap, has (0/−1) at 0.17 eV.", "At a charge of −1, it has 4 S at 2.28 Å, where Zn had 4 S at 2.34 Å. At a charge of 0, with one unpaired electron and 45% of the atoms' spin on three Cu and two S, it has 4 S at 2.29 Å, where Zn had 4 S at 2.34 Å."]}, "run_times": {"this_property": ["Our DFT code, HSE06 single point with band energies (8 atoms, 5×5×5 k-mesh, bands at 1 k-point): 61 s on 16 vCPUs (AMD EPYC).", "Our DFT code, r²SCAN single point with band energies (8 atoms, 128 k-points, bands at 4 k-points): 10 s on 4 vCPUs (AMD EPYC).", "Our DFT code, r²SCAN DFPT permittivity and Born charges with their ground state (8 atoms, 4×4×4 k-mesh): 4.4 min on 4 vCPUs (AMD EPYC).", "Our DFT code, r²SCAN DFPT Γ-point phonons with their ground state (8 atoms, 4×4×4 k-mesh): 4.3 min on 16 vCPUs (AMD EPYC).", "pydefect, finite-size charge corrections, 15 runs: 2 to 4 s each on 4 vCPUs, summing to 40 s.", "Its runs, timed or not, include those on the perfect crystal, and the semilocal search for the defect's structures."]}}